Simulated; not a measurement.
{"formula": "AsS5F", "space_group": "P1", "property": "effective masses", "method": {"name": "r²SCAN+rVV10 without spin–orbit coupling or phonons, as the bare bands' conductivity masses, averaged over each edge's carriers at 300 K", "program": "The DFT code and BoltzTraP2 26.3.1", "known_error": "In our tests against HSE06 with spin–orbit coupling, r²SCAN's mean masses were 8% off for the electrons of 12 semiconductors and 13% off for the holes of nine, which were mostly too light."}, "notes": ["A carrier's mass is the harmonic mean over directions.", "The distance to the next band is the least at one k-point, among the states within 0.1 eV of the edge.", "Coordinates of k are in the reciprocal axes of the conventional cell.", "The remaining notes are on the crystal's structure and ground state.", "The gap in r²SCAN+rVV10 is typically 20 to 30% too narrow, by our tests."], "structure": {"cell": {"a": 4.471, "b": 4.631, "c": 8.088, "alpha": 104.14, "beta": 88.26, "gamma": 100.81}, "sites": [["As", "1a", 0, 0, 0], ["S", "1a", 0.0301, 0.2191, 0.7771], ["S", "1a", 0.0584, 0.71, 0.3356], ["S", "1a", 0.3819, 0.7096, 0.5149], ["S", "1a", 0.6662, 0.4283, 0.3858], ["S", "1a", 0.7462, 0.5144, 0.869], ["F", "1a", 0.375, 0.9183, -0.0148]], "relaxed_in": "r²SCAN+rVV10", "starting_structure": "a calculated one from the Alexandria database"}, "values": {"electron_mass_mₑ": 0.73, "electron_masses_by_direction_mₑ": {"at 5° from a": 0.38, "at 8° from b": 0.96, "at 4° from the normal to the ab plane": 2.2}, "electron_density_of_states_mass_mₑ": 0.86, "effective_density_of_conduction_states_at_300_K_per_cm3": 2e+19, "conduction_bottom_at": "zone-boundary point k = (0.5, 0, −0.5)", "distance_to_the_next_conduction_band_eV": 0.69, "hole_mass_mₑ": 0.77, "hole_masses_by_direction_mₑ": {"at 7° from the normal to the ac plane": 0.37, "at 9° from a": 1.1, "at 11° from the normal to the ab plane": 3.2}, "hole_density_of_states_mass_mₑ": 1.0, "effective_density_of_valence_states_at_300_K_per_cm3": 2.7e+19, "valence_top_at": "zone-boundary point k = (0.5, −0.5, 0)", "distance_to_the_next_valence_band_eV": 0.52}, "ground_state": {"method": "r²SCAN+rVV10", "program": "dft", "energy_above_hull_meV_per_atom": 101, "magnetic_order": "none"}, "run_times": {"this_property": ["r²SCAN+rVV10 single point with band energies, 5 runs (7 atoms, 75 k-points): from 6 s (bands at 264 k-points) to 11 s (bands at 320 k-points) on 16 vCPUs (AMD EPYC), summing to 46 s.", "BoltzTraP2, band interpolation and Boltzmann transport (7 atoms, 2 bands, 705 irreducible k-points): 14 s on 4 vCPUs (AMD EPYC).", "Together these used 13 vCPU-minutes."]}}